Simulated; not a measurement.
{"formula": "MoAl5", "space_group": "P6_322", "property": "electric field gradients and quadrupole couplings", "method": {"name": "r²SCAN", "program": "dft", "known_error": "In our tests on 74 crystals, 83 quadrupole couplings of various elements lay typically 10% from the measured ones, and within 25% four times in five, though small ones can be far off."}, "notes": ["The gradients are for atoms at rest. Vzz is the tensor's principal value of largest size. A coupling is the size of eQVzz/h, for the isotope's tabulated quadrupole moment Q (Stone, IAEA, INDC(NDS)-0833, 2021). A site's number counts its element's sites in the structure's order."], "caution": "Some of these results are doubtful; see the notes after them.", "values": {"sites": {"Mo": {"Vzz_1e21_V_per_m2": 7.02, "asymmetry": 0.0, "isotope": "95Mo", "quadrupole_coupling_size_MHz": 3.73, "highest_NQR_line_MHz": 1.12}, "Al1": {"Vzz_1e21_V_per_m2": 2.47, "asymmetry": 0.0, "Vzz_axis": "along c", "isotope": "27Al", "quadrupole_coupling_size_MHz": 8.77, "highest_NQR_line_MHz": 2.63}, "Al2": {"Vzz_1e21_V_per_m2": 1.14, "asymmetry": 0.0, "Vzz_axis": "along c", "isotope": "27Al", "quadrupole_coupling_size_MHz": 4.05, "highest_NQR_line_MHz": 1.22}, "Al3": {"Vzz_1e21_V_per_m2": -3.1, "asymmetry": 0.56, "Vzz_axis": "at 17° to its shortest bond (to Mo)", "isotope": "27Al", "quadrupole_coupling_size_MHz": 11.0, "highest_NQR_line_MHz": 3.13}}}, "structure": {"cell": {"a": 4.873, "c": 8.83}, "sites": [["Mo", "2c", "1/3", "2/3", 0.25], ["Al", "2b", 0, 0, 0.25], ["Al", "2d", "1/3", "2/3", 0.75], ["Al", "6g", 0.6629, 0, 0]], "relaxed_in": "r²SCAN", "starting_structure": "a measured one from the Crystallography Open Database"}, "ground_state": {"method": "r²SCAN", "program": "dft", "energy_above_hull_meV_per_atom": 0, "magnetic_order": "none"}, "notes_on_the_results": {"notes": ["By Löwdin's projections, Al1's p orbital along the axis of Vzz holds 0.60 electrons, and the two across it 0.75 each on average; Al2's p orbital along the axis of Vzz holds 0.67 electrons, and the two across it 0.76 each on average; Al3's p orbital along the axis of Vzz holds 0.81 electrons, and the two across it 0.64 each on average. These counts move charge from anions to cations, so they compare only between sites with like neighbours, and to about 0.03 electron. So small an imbalance says little about the gradient.", "At Mo, a coarser mesh of k-points may change the gradient by up to a quarter, or by 0.04 × 10²¹ V/m² where it is small."]}, "run_times": {"this_property": ["r²SCAN single point with electric field gradients (12 atoms, 1,352 k-points): 4 s on 16 vCPUs (AMD EPYC).", "r²SCAN single point with electric field gradients (12 atoms, 600 k-points): 19 s on 4 vCPUs (Intel Xeon).", "r²SCAN single point (12 atoms, 600 k-points): 15 s on 4 vCPUs (AMD EPYC).", "Together these used 3.3 vCPU-minutes."]}}